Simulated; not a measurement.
{"formula": "Ti2S3", "space_group": "R-3c", "property": "band gap", "method": {"name": "HSE06, without phonons or spin–orbit coupling", "program": "dft", "known_error": "In our tests HSE06 closed several narrow gaps, of up to 0.3 eV, and an optical one of 0.75 eV. A zero can also be false where the real crystal has a lower symmetry."}, "notes": ["The calculation keeps the crystal's symmetry, so it could miss a gap that needs orbitals or charges to order, or atoms to pair.", "The remaining notes are on the crystal's structure and ground state.", "The crystal lies 64 meV per atom above another structure of this formula, one built by analogy with a form of Hf₂Se₃, in space group Cc."], "values": {"band_gap_eV": 0.0}, "structure": {"cell": {"a": 6.053, "c": 16.865}, "sites": [["Ti", "12c", 0, 0, 0.1657], ["S", "18e", 0.3283, 0, 0.25]], "relaxed_in": "r²SCAN", "starting_structure": "a calculated one from the Alexandria database"}, "ground_state": {"method": "r²SCAN", "program": "dft", "energy_above_hull_meV_per_atom": 64, "band_gap_eV": 0.0, "magnetic_order": "none"}, "notes_on_the_results": {"notes": ["The bands touch, cross or nearly do, so any gap is under 0.05 eV.", "The band edges aren't followed once the gap has closed, so how far the bands overlap or have crossed is unknown."]}, "run_times": {"this_property": ["HSE06 single point with band energies (10 atoms, 108 k-points, bands at 6 k-points): 41 s on 16 vCPUs (Intel Xeon).", "HSE06 single point (10 atoms, 108 k-points): 21 s on 16 vCPUs (Intel Xeon).", "Together these used 17 vCPU-minutes."]}}